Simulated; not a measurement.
{"formula": "SrTi2O5", "space_group": "C2", "property": "second-order optical susceptibility", "method": {"name": "r²SCAN perturbation theory to third order, for the electrons at low frequency with the ions held", "program": "The DFT code, with our own scripts for the figures over directions", "known_error": "In our tests on 17 crystals with gaps over 1.5 eV in r²SCAN, a main entry was typically 15% from the one measured with infrared light and at worst 3 times it, in NaNO₂, and small entries were far rougher."}, "notes": ["The response has local fields but no excitons, and keeps r²SCAN's own gap, which is about 2.4 eV on its k-mesh, though a mesh can miss the band edges.", "d is half of χ⁽²⁾, in Voigt's notation with x along a, y along b and z normal to both. Symmetry, and Kleinman's at low frequency, gives the entries that aren't listed, and all change sign in the inverted crystal.", "A powder's d is Kurtz and Perry's root mean square over orientations, which ignores phase matching. The largest d is a size, without its sign.", "Miller's ratio is the powder's d over the cube of the mean linear susceptibility.", "The remaining notes are on the crystal's structure and ground state.", "The gap in r²SCAN is typically 20 to 30% too narrow, by our tests."], "values": {"powder_d_pm_per_V": 5.94, "largest_d_with_pump_and_harmonic_polarised_alike_pm_per_V": 11.6, "light_polarised_for_that_d": "along b", "d_pm_per_V": {"d22": -11.6, "d16": -2.3, "d23": -2.05, "d14": -0.06}, "refractive_indices_for_light_polarised": {"at θ = 7° from z and φ = 180° from x": 2.134, "at θ = 83° from z and φ = 0° from x": 2.181, "along b": 2.245}, "miller_ratio_pm_per_V": 0.11}, "structure": {"cell": {"a": 16.694, "b": 3.867, "c": 9.293, "beta": 102.14}, "sites": [["Sr", "2a", 0, 0, 0], ["Sr", "4c", 0.1409, 0.0014, 0.5013], ["Ti", "4c", 0.0384, 0.5237, 0.7088], ["Ti", "4c", 0.162, 0.4955, 0.1957], ["Ti", "4c", 0.2068, 0.4926, 0.8715], ["O", "2b", 0, 0.4898, 0.5], ["O", "4c", 0.0356, 0.9899, 0.7093], ["O", "4c", 0.0512, 0.4913, 0.1911], ["O", "4c", 0.1095, 0.4956, 0.9291], ["O", "4c", 0.154, 0.4966, 0.6804], ["O", "4c", 0.1725, 0.9949, 0.1638], ["O", "4c", 0.202, 0.498, 0.3851], ["O", "4c", 0.2356, 0.9942, 0.8964]], "relaxed_in": "r²SCAN", "starting_structure": "a guess, made by putting other elements into another crystal's structure, and relaxing or resizing it with learned potentials"}, "ground_state": {"method": "r²SCAN", "program": "dft", "energy_above_hull_meV_per_atom": 11, "magnetic_order": "none"}, "run_times": {"this_property": ["r²SCAN DFPT Raman tensors and χ⁽²⁾ with their ground state (24 atoms, 32 k-points, 192-point k-mesh for the density and further k-points of its own for the field's response): 4.1 min on 16 vCPUs (AMD EPYC)."]}}